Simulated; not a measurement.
{"material": "amorphous As₂₆Sb₁₈Ge₁₄Se₄₂", "family": "selector and phase-change alloys", "design": {"base": "Se", "second": "Sb", "second_percent": 18, "third": "Ge", "third_percent": 14, "fourth": "As", "fourth_percent": 26}, "nominal_atomic_percent": {"As": 26.0, "Ge": 14.0, "Sb": 18.0, "Se": 42.0}, "method": "One cell of this glass, which learned potentials quenched from the melt and DFT then relaxed. One cell's values scatter about the glass's. The melts were cooled under a load, which was chosen to bring six trial glasses near their measured densities. So fast a quench leaves more disorder than a real glass has, and the composition may really crystallise or unmix. VASP then calculated the cells in r²SCAN+rVV10 at one k-point, without spin. A cell counts as relaxed if no force is over 0.15 eV/Å. A learned potential proposes how the ions follow a strain or a field, and directions in which it slides are pinned. That can leave one cell's modulus a fifth too high. The moduli are Voigt's averages, an upper bound. Neighbours are counted within 0.4 Å of the sum of their covalent radii but not across four-membered rings, and their means are over the atoms. The mean bond length averages each kind of bond's median. The formation energy is from the elements' crystals and molecules, whose runs had their own cutoff and k-meshes, with no correction. The electrons' responses are plain r²SCAN's. The spectrum is of independent electrons on a finer mesh, with the empty bands raised by HSE06's shift. Tauc's line is fitted where α is 100,000 to 400,000 per cm. The index is at 1550 nm, from that spectrum alone. The index leaves out the defects' absorption, below the Tauc gap or under 0.25 eV in r²SCAN. A nearly gapless cell's index can be a fifth from the others'.", "check_against_measurements": {"summary": "Against measurements on chalcogenide films and glasses, this method's mean error, and its root-mean-square error in a change, were: density 3% low and 4% (32 cases, and 1 with no value); Young's modulus 14% low and 20% (32 cases); index 7% high and 11% (18 cases); dielectric constant κ 4% high and 24% (8 cases, and 2 with no value); Tauc gap 22% low and 29% (27 cases). Over amorphous materials of all sorts, they were 1% high and 2% for 50 bond lengths, and 1% high and 13% for 53 coordination numbers. Between like materials the Tauc gap did no better than predicting no change. There were too few cases to judge dielectric constant κ. No formation energy or thermal conductivity was compared.", "properties": {"density": {"bar": "met", "least_change_taken_as_resolved": "10%"}, "Young's modulus": {"bar": "missed, with an error in a change of 20%, against a bar of 13% and 44% for predicting no change", "least_change_taken_as_resolved": "22%"}, "refractive index": {"bar": "missed, with an error in a change of 11%, against a bar of 3.5% and 22% for predicting no change", "least_change_taken_as_resolved": "13%"}, "mean bond length": {"bar": "missed, with an error in a change of 2.7% among films, against a bar of 2% and 22% for predicting no change", "least_change_taken_as_resolved": "4%"}, "mean coordination number": {"bar": "missed, with an error in a change of 13% (15% among films), against a bar of 10% and 69% for predicting no change", "least_change_taken_as_resolved": "17%"}}, "failed": {"Tauc gap, between like materials": "an error in a change of 29%, against a bar of 9% and 24% for predicting no change"}}, "atoms_in_the_cell": {"As": 26, "Ge": 14, "Sb": 18, "Se": 42}, "density_g_per_cm3": 4.836, "youngs_modulus_gpa": 21.449, "mean_coordination": 2.74, "mean_bond_length_angstrom": 2.522, "formation_energy_ev_per_atom": -0.065, "refractive_index": 3.675, "tauc_gap_ev": 0.892, "bulk_modulus_gpa": 18.541, "shear_modulus_gpa": 8.204, "hse06_gap_between_levels_at_gamma_ev": 0.831, "failures": ["It gave no response to a field. Its ε∞ was very uneven or far too large, as a level in the gap can make it, and is left out."], "structure_from_the_learned_potential": {"cubic_cell_side_angstrom": 14.305, "positions_angstrom": {"As": [[14.278, 10.182, 7.708], [7.599, 7.931, 6.294], [8.575, 13.692, 12.289], [13.476, 9.607, 2.488], [2.232, 8.352, 4.414], [0.354, 10.282, 0.459], [5.44, 7.61, 7.487], [11.384, 12.818, 7.596], [13.022, 9.492, 13.031], [4.473, 9.95, 7.163], [13.506, 12.459, 0.248], [6.361, 7.822, 4.219], [13.185, 12.4, 10.478], [10.991, 13.43, 9.948], [4.325, 9.668, 4.679], [12.558, 13.169, 2.391], [5.126, 5.528, 13.139], [13.927, 12.596, 8.048], [6.515, 10.121, 1.223], [6.045, 12.735, 9.093], [14.1, 0.349, 10.958], [10.969, 8.485, 14.024], [4.11, 14.069, 8.251], [11.49, 10.998, 2.822], [10.246, 10.675, 0.682], [11.686, 11.602, 13.146]], "Ge": [[1.101, 3.419, 6.789], [9.447, 5.596, 2.553], [3.223, 11.807, 3.95], [3.229, 2.535, 2.336], [0.184, 9.776, 4.919], [2.036, 13.713, 10.627], [6.937, 3.925, 12.974], [8.178, 5.478, 6.257], [2.858, 0.951, 4.877], [3.475, 3.897, 13.859], [11.968, 9.432, 7.91], [9.736, 3.248, 13.936], [12.24, 7.668, 1.625], [8.075, 1.177, 10.602]], "Sb": [[3.812, 5.866, 6.109], [6.044, 12.677, 12.713], [4.267, 8.724, 1.413], [7.585, 10.2, 13.037], [12.387, 4.364, 5.66], [2.526, 6.47, 10.718], [6.343, 5.879, 9.489], [5.567, 6.103, 1.463], [3.76, 9.391, 12.94], [5.99, 12.767, 1.392], [9.738, 1.478, 3.238], [8.263, 9.074, 2.929], [13.897, 3.945, 14.266], [10.858, 6.309, 9.207], [0.712, 0.168, 13.528], [10.099, 0.778, 6.705], [11.374, 1.887, 12.323], [0.357, 9.3, 10.296]], "Se": [[3.46, 12.236, 1.58], [4.234, 1.739, 0.338], [14.121, 6.327, 1.125], [7.463, 0.327, 8.417], [10.985, 4.043, 1.533], [1.504, 1.039, 2.916], [2.971, 4.251, 8.007], [2.217, 7.33, 13.175], [2.992, 8.952, 9.941], [8.947, 5.164, 12.75], [10.016, 2.551, 10.21], [8.199, 7.101, 1.05], [0.903, 12.085, 4.469], [9.216, 11.988, 10.689], [7.624, 2.358, 0.37], [10.397, 10.845, 6.764], [2.389, 12.644, 12.738], [11.381, 9.008, 10.153], [5.994, 8.463, 11.966], [2.534, 12.236, 8.799], [4.444, 13.509, 5.075], [4.366, 2.753, 4.405], [11.9, 1.629, 4.812], [0.059, 6.755, 9.958], [10.694, 14.273, 1.305], [8.482, 7.354, 9.57], [10.99, 7.052, 3.613], [2.657, 4.755, 1.671], [8.778, 13.917, 4.845], [12.494, 4.253, 12.118], [1.566, 3.737, 12.453], [8.014, 4.425, 4.06], [6.497, 11.297, 7.161], [13.32, 3.588, 7.942], [1.895, 7.535, 6.639], [0.645, 4.389, 4.721], [6.372, 4.331, 7.346], [3.735, 0.999, 10.321], [9.943, 4.321, 7.388], [1.379, 1.055, 6.72], [6.348, 2.799, 10.964], [11.56, 7.319, 6.911]]}}, "structure_relaxed_by_dft": {"cubic_cell_side_angstrom": 14.275, "positions_angstrom": {"As": [[14.114, 9.899, 7.741], [7.57, 7.839, 6.563], [8.714, 13.75, 12.284], [13.472, 9.549, 2.548], [2.488, 8.79, 4.387], [0.321, 10.213, 0.377], [5.387, 7.563, 7.681], [11.346, 12.79, 7.378], [12.808, 9.364, 13.049], [4.62, 9.96, 7.425], [13.538, 12.433, 0.127], [6.227, 7.918, 4.468], [13.235, 12.358, 10.534], [11.014, 13.37, 9.761], [4.746, 9.873, 4.942], [12.622, 13.199, 2.33], [5.464, 5.623, 13.296], [14.106, 12.276, 8.244], [6.349, 10.326, 1.292], [5.783, 12.965, 9.061], [14.091, 0.431, 10.722], [10.831, 8.483, 14.21], [4.361, 0.121, 7.732], [11.57, 11.048, 2.9], [10.224, 10.724, 0.844], [11.597, 11.585, 13.141]], "Ge": [[0.901, 3.408, 6.498], [9.336, 5.324, 2.423], [2.705, 11.565, 3.388], [3.319, 2.56, 2.32], [0.207, 9.903, 4.959], [2.13, 14.01, 10.14], [7.3, 4.003, 13.25], [7.964, 5.379, 6.389], [2.741, 0.747, 4.725], [3.731, 3.961, 13.777], [11.745, 9.344, 7.943], [10.155, 3.12, 14.088], [12.139, 7.59, 1.782], [8.252, 1.315, 10.664]], "Sb": [[3.847, 5.882, 6.044], [6.2, 12.838, 12.777], [4.141, 8.875, 1.407], [7.546, 10.263, 13.125], [12.069, 3.904, 5.421], [2.495, 6.244, 10.607], [6.166, 5.811, 9.705], [5.545, 6.282, 1.635], [3.482, 9.417, 12.796], [5.828, 12.984, 1.417], [9.793, 1.332, 3.345], [8.081, 9.223, 3.02], [13.934, 3.92, 0.256], [10.754, 6.122, 9.257], [0.847, 0.259, 13.238], [9.723, 0.61, 6.86], [11.543, 1.703, 12.332], [0.202, 9.095, 10.328]], "Se": [[3.321, 12.529, 1.116], [4.557, 1.874, 0.411], [14.043, 6.492, 0.848], [7.43, 0.504, 8.511], [11.668, 3.539, 1.63], [1.485, 1.112, 2.711], [2.731, 4.257, 7.767], [2.498, 7.045, 13.111], [2.844, 8.789, 9.888], [9.382, 5.131, 13.045], [10.225, 2.632, 10.303], [8.015, 7.331, 1.216], [0.47, 12.245, 4.311], [9.129, 12.095, 10.564], [8.001, 2.303, 0.539], [10.134, 10.783, 6.927], [2.617, 12.968, 12.239], [11.416, 8.937, 10.241], [5.857, 8.842, 11.812], [2.522, 12.573, 8.291], [4.086, 13.078, 4.808], [4.33, 2.546, 4.456], [11.958, 1.242, 4.821], [14.226, 6.514, 10.114], [10.521, 14.05, 1.338], [8.39, 7.135, 9.873], [10.877, 6.859, 3.647], [2.728, 4.753, 1.6], [8.537, 13.823, 4.826], [12.834, 3.964, 12.165], [2.08, 3.541, 12.218], [7.811, 4.456, 4.232], [6.652, 11.258, 7.523], [13.147, 3.449, 7.75], [1.856, 7.471, 6.336], [0.249, 4.418, 4.483], [6.199, 4.261, 7.609], [3.855, 1.322, 9.75], [9.732, 4.277, 7.527], [1.193, 1.034, 6.499], [6.524, 2.89, 11.258], [11.262, 7.244, 6.971]]}}, "run_times": ["melt and quench on a learned NEP in LAMMPS, and an anneal on PET-MAD-S 1.6, 6 runs (100 atoms): 1,190 to 1,218 s each on 4 vCPUs (AMD EPYC).", "r²SCAN+rVV10 relaxation in VASP, 6 runs (100 atoms): 751 to 3,841 s each on 16 vCPUs (AMD EPYC).", "r²SCAN response to a field in VASP, 3 runs (100 atoms): 1,718 to 2,807 s each on 16 vCPUs (AMD EPYC, Intel Xeon).", "r²SCAN+rVV10 force constants in VASP, 2 runs (100 atoms): 497 to 682 s each on 16 vCPUs (AMD EPYC).", "r²SCAN+rVV10 elastic constants in VASP, 6 runs (100 atoms): 769 to 1,236 s each on 16 vCPUs (AMD EPYC, Intel Xeon).", "HSE06 levels in VASP, 4 runs (100 atoms): 217 to 424 s each on 16 vCPUs (AMD EPYC).", "r²SCAN optical spectrum in VASP, 4 runs (100 atoms): 470 to 1,241 s each on 16 vCPUs (AMD EPYC).", "r²SCAN+rVV10 force constants in VASP, with no result: 168 s on 16 vCPUs (AMD EPYC).", "r²SCAN response to a field in VASP, with no result: 9,150 s on 16 vCPUs (AMD EPYC)."]}